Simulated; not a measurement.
{"guest": "P", "face": "Ru(10-11)", "about": "P on the face and between the atoms under it. That bears on whether it gathers at the face of a growing film of Ru, or is buried in it. The face was cut from the crystal with a = 2.71, c = 4.28 Å.", "coverage": "1 P atom in the cell, or 1.5 on each nm²", "method": "Plane-wave PAW DFT in VASP 6.6.1, with its usual datasets at 450 eV. rev-vdW-DF2 made the structures, from the proposals of the learned potential PET-MAD. RPBE, BEEF-vdW and r²SCAN+rVV10 are single points on those, with all lengths scaled to each one's own lattice. The face is an ideal one, in a small cell with no other defect, and energies are electronic unless they say otherwise. The slab is Ru60, 10.5 Å thick with its lowest 20 atoms held, in a cell of 0.66 nm² by 24.1 Å. Its k-mesh is 3×3 for structures and 4×4 shifted for energies, which are extrapolated from a Gaussian smearing of 0.2 eV, and have a dipole correction. The slab's runs have no spin, and each state was tested for a magnet from one start in rev-vdW-DF2. Against rev-vdW-DF2's, lengths are +0.9% in RPBE, +0.8% in BEEF-vdW, -0.3% in r²SCAN+rVV10. A depth is measured from the surface that a ball of radius 4 Å traces as it rolls over the film's nuclei. An atom is on the face where that is negative, shallow down to 2.15 Å, and deep from there to 4.3 Å.", "search": "PET-MAD relaxed 135 starts of the atom, on the face and under it, and found 9 minima that leave the other atoms on their sites. DFT relaxed the lowest few of each zone, and also started in up to three shallow holes where PET-MAD has no minimum. A zone's state is the lowest that ended there. Any structure in which whole planes of the film had slid was set aside, even if lower, since these values are for the unfaulted film. PET-MAD then tried 96 bands between near minima, and 48 pushes of the atom. A top is the highest saddle that DFT converged on the lowest route that was found between two states, and was followed down on both sides. A route may begin at any site on the face whose depth is less than −0.8 Å, since moves along the face are taken to be easier. A lower state or route may exist, and a hop this near the face needn't have the bulk's barrier.", "known_errors": ["Our check against measurements, mostly quoted ones, had only lone atoms in pure metals, with no halogen and only two on a lattice site. It added the interstitials' zero-point energies. For the deepest H's energy against the enthalpy of solution in the bulk, in 14 cases (H), rev-vdW-DF2 was off by a mean 0.11 eV (24% of their mean size), and by 21% in the changes between them, which met our mark. The first figure is 42% in RPBE, 52% in BEEF-vdW and 23% in r²SCAN+rVV10. For the face's state against the deepest, beside the enthalpy of segregation, in 15 cases (C, S, Si and H), rev-vdW-DF2 was off by a mean 0.29 eV (23% of their mean size), and by 56% in the changes between them, which missed our mark. The first figure is 25% in RPBE, 25% in BEEF-vdW and 30% in r²SCAN+rVV10. Those on a lattice site were off by 0.70 eV (50%) and 0.75 eV (79%), against measurements that we had marked beforehand as weak.", "For the barriers against measured ones, most of which are of diffusion in the bulk and were set beside the inner hop's, in 15 cases (C, H, N and O), rev-vdW-DF2 was off by a mean 0.24 eV (18% of their mean size), and by 34% in the changes between them, which missed our mark. The first figure is 17% in RPBE, 19% in BEEF-vdW and 19% in r²SCAN+rVV10.", "In random samples, the differences between a case's states and tops moved by a mean 0.01 eV (1% of their mean size) and at most 0.10 eV, in 174 cases, with two more k-points each way in rev-vdW-DF2. Lone atoms' formation energies then moved by a mean 0.01 eV (1% of their mean size) and at most 0.14 eV, in 171 cases. The Bader charges' grid wasn't tested.", "Our DFT code, a second code with its own datasets, differed on the energies between states and tops by a mean 0.02 eV (1% of their mean size) and at most 0.14 eV, in 122 cases, and in r²SCAN+rVV10 by a mean 0.02 eV (1% of their mean size) and at most 0.15 eV, in 122 cases. It didn't repeat the formation energies.", "On lattice sites, a larger slab moved those differences in rev-vdW-DF2 by a mean 0.11 eV (13% of their mean size) and at most 0.53 eV, in 18 cases, and the formation energies by a mean 0.09 eV (5% of their mean size) and at most 0.59 eV, in 20 cases.", "Between the atoms, a larger slab moved those differences in rev-vdW-DF2 by a mean 0.08 eV (4% of their mean size) and at most 0.37 eV, in 9 cases, and the formation energies by a mean 0.05 eV (4% of their mean size) and at most 0.20 eV, in 9 cases.", "With three times the starts, on the same potential, 1 of 119 states and 1 of 15 tops were new or over 0.05 eV lower."], "states": {"on the face": {"formation_energy_eV": {"from": "PH3 less 3/2 H2, in the gas", "rev-vdW-DF2": -3.01, "RPBE": -2.52, "BEEF-vdW": -2.77, "r²SCAN+rVV10": -3.1, "range": "0.58 eV, 20% of their mean size", "signs": "agree"}, "in_rev-vdW-DF2": {"depth_Å": -1.84, "height_over_the_clean_face's_outermost_atoms_Å": 1.24, "nearest_neighbours_Å": {"Ru": [2.35, 2.35, 2.37, 2.38]}, "bader_charge_e": -0.16, "largest_move_of_a_film_atom_Å": 0.08, "strain_energy_of_the_film_without_its_guests_on_the_structures_mesh_eV": 0.14, "wavenumbers_cm-1": "250 264 290", "it_and_its_neighbours_Å": "P 0.00 0.00 1.24; Ru -2.00 -0.34 0.04; Ru 0.31 -2.00 0.04; Ru 1.84 0.23 -0.24; Ru -0.36 1.82 -0.24"}}, "shallow": "No minimum was found that leaves the other atoms on their sites. DFT's starts there ended 4 with one of the film's atoms moved by over 1.5 Å. The lowest structure at that depth, with one of the film's atoms moved by over 1.5 Å, lies +2.65 eV from the state on the face, in rev-vdW-DF2 on the structures' mesh.", "deep": {"formation_energy_eV": {"from": "PH3 less 3/2 H2, in the gas", "rev-vdW-DF2": 2.8, "RPBE": 2.89, "BEEF-vdW": 2.55, "r²SCAN+rVV10": 2.85, "range": "0.34 eV, 12% of their mean size", "signs": "agree"}, "energy_over_that_on_the_face_eV": {"rev-vdW-DF2": 5.8, "RPBE": 5.41, "BEEF-vdW": 5.31, "r²SCAN+rVV10": 5.96, "range": "0.65 eV, 12% of their mean size", "signs": "agree"}, "in_rev-vdW-DF2": {"depth_Å": 2.87, "height_over_the_clean_face's_outermost_atoms_Å": -3.06, "nearest_neighbours_Å": {"Ru": [2.16, 2.16, 2.16, 2.17, 2.17, 2.17]}, "bader_charge_e": 0.17, "largest_move_of_a_film_atom_Å": 0.37, "strain_energy_of_the_film_without_its_guests_on_the_structures_mesh_eV": 3.01, "wavenumbers_cm-1": "443 470 511", "it_and_its_neighbours_Å": "P 0.00 0.00 -3.06; Ru 0.88 -1.37 -4.47; Ru 1.10 1.54 -4.10; Ru -1.59 0.40 -4.47; Ru -1.11 -1.53 -2.01; Ru 1.60 -0.37 -1.64; Ru -0.86 1.40 -1.64"}}}, "barriers": {"rates": "By transition-state theory for one atom, at kT/h over the highest in free energy of the top and the two states, with no tunnelling or count of equivalent paths. Only that atom vibrates, harmonically and as in rev-vdW-DF2, with modes under 50 cm⁻¹ raised to that. At a top it has the two modes across its own motion.", "°C": [200, 300, 400], "from the face to the deep state": {"route": "PET-MAD's route has 4 saddles, of which DFT tried the highest 2.", "inward": {"barrier_eV": {"rev-vdW-DF2": 5.9, "RPBE": 5.5, "BEEF-vdW": 5.42, "r²SCAN+rVV10": 6.05, "range": "0.63 eV, 11% of their mean size"}, "rev-vdW-DF2_zero_point_change_to_the_top_eV": 0.01, "rev-vdW-DF2_prefactor_at_300_°C_per_s": "2.8e+12", "log10_rate_constant_per_s": {"rev-vdW-DF2": [-50.5, -39.5, -31.8], "RPBE": [-46.2, -36.0, -28.8], "BEEF-vdW": [-45.3, -35.3, -28.2], "r²SCAN+rVV10": [-52.1, -40.8, -32.9], "range": [6.8, 5.5, 4.7]}}, "outward": {"no_single_barrier_or_rate": "On PET-MAD the route passes a minimum 2.1 eV under this state, at a depth of 1.5 Å, from which it has to climb 1.2 eV. If it is that deep, it would hold the atom, and the top's height wouldn't give the time that this way takes.", "top_over_this_state_eV": {"rev-vdW-DF2": 0.1, "RPBE": 0.09, "BEEF-vdW": 0.1, "r²SCAN+rVV10": 0.09, "range": "0.01 eV, of values near zero"}}, "top_in_rev-vdW-DF2": {"depth_Å": 2.73, "height_over_the_clean_face's_outermost_atoms_Å": -2.97, "nearest_neighbours_Å": {"Ru": [2.11, 2.12, 2.16, 2.2, 2.25, 2.37]}, "bader_charge_e": 0.18, "largest_move_of_a_film_atom_Å": 0.72, "strain_energy_of_the_film_without_its_guests_on_the_structures_mesh_eV": 3.58, "wavenumbers_cm-1": "438 536", "it_and_its_neighbours_Å": "P 0.00 0.00 -2.97; Ru 0.42 -1.24 -4.63; Ru 1.24 -0.17 -1.27; Ru 0.66 1.72 -4.09; Ru -1.52 -1.32 -2.07; Ru -1.19 1.47 -1.76; Ru -1.87 0.49 -4.35"}, "minima_on_its_two_sides_in_rev-vdW-DF2": {"outer": {"is": "with one of the film's atoms moved by over 1.5 Å", "depth_Å": 1.94, "eV_against_the_top_on_the_structures_mesh": -1.1}, "inner": {"is": "deep", "depth_Å": 2.87, "eV_against_the_top_on_the_structures_mesh": -0.09}}}}, "doubts": ["Some of these results are doubtful; see the notes after them."], "notes_on_the_results": {"doubts": ["The deep state isn't the lowest that was found. A structure with one of the film's atoms moved by over 1.5 Å lies 1.81 eV lower, in rev-vdW-DF2 on the structures' mesh, and such structures weren't sought for themselves."]}, "run_times": ["rev-vdW-DF2 single points on a crystal at several volumes in VASP (2 atoms): 370 s on 16 vCPUs (AMD EPYC).", "RPBE single points on a crystal at several volumes in VASP (2 atoms): 45 s on 16 vCPUs (AMD EPYC).", "BEEF-vdW single points on a crystal at several volumes in VASP (2 atoms): 384 s on 16 vCPUs (AMD EPYC).", "r²SCAN+rVV10 single points on a crystal at several volumes in VASP (2 atoms): 132 s on 16 vCPUs (AMD EPYC).", "a search with the learned potential PET-MAD, 5 runs (60 to 61 atoms): 30 to 7,011 s each on 16 vCPUs (AMD EPYC, Intel Xeon).", "rev-vdW-DF2 relaxation of a slab in VASP, with the learned potential PET-MAD choosing the steps, 12 runs (60 to 61 atoms): 1,399 to 5,583 s each on 16 vCPUs (AMD EPYC, Intel Xeon).", "rev-vdW-DF2 single point on a slab in VASP, with Bader's charges by critic2, 4 runs (60 to 61 atoms): 1,005 to 1,088 s each on 16 vCPUs (AMD EPYC).", "RPBE, BEEF-vdW and r²SCAN+rVV10 single points on a slab in VASP, 4 runs (60 to 61 atoms): 3,494 to 6,765 s each on 16 vCPUs (AMD EPYC, Intel Xeon).", "rev-vdW-DF2 test for spin in VASP (60 atoms): 2,128 s on 16 vCPUs (Intel Xeon).", "rev-vdW-DF2 test for spin, force constants of a guest, and single point without it in VASP, 3 runs (61 atoms): 4,282 to 6,965 s each on 16 vCPUs (AMD EPYC).", "rev-vdW-DF2 search for a saddle in VASP, with the learned potential PET-MAD choosing the steps, 2 runs (61 atoms): 3,877 to 5,292 s each on 16 vCPUs (AMD EPYC, Intel Xeon).", "rev-vdW-DF2 relaxations from a saddle's two sides in VASP, with the learned potential PET-MAD choosing the steps (61 atoms): 4,800 s on 16 vCPUs (Intel Xeon).", "rev-vdW-DF2 band between two minima in VASP, with the learned potential PET-MAD choosing the steps (61 atoms): 18,904 s on 32 vCPUs (AMD EPYC).", "rev-vdW-DF2 relaxation of a molecule, and its single points in four functionals, in VASP, 2 runs (2 to 4 atoms): 132 to 197 s each on 16 vCPUs (AMD EPYC)."]}